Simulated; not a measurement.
{"formula": "Rb2KHoF6", "space_group": "P2_1/c", "property": "electric field gradients and quadrupole couplings", "method": {"name": "r²SCAN", "program": "our DFT code", "known_error": "In our tests on 74 crystals, 83 quadrupole couplings of various elements lay typically 10% from the measured ones, and within 25% four times in five, though small ones can be far off."}, "notes": ["The gradients are for atoms at rest. Vzz is the tensor's principal value of largest size. A coupling is the size of eQVzz/h, for the isotope's tabulated quadrupole moment Q (Stone, IAEA, INDC(NDS)-0833, 2021). A site's number counts its element's sites in the structure's order.", "Any hyperfine field from the 4f moments of Ho is left out.", "The remaining notes are on the crystal's structure and ground state.", "Ho is calculated as trivalent, with its 4f electrons held in the core, so their moment and levels are left out. Its PAW file is pslibrary's, regenerated with an added f projector that was set by agreement with VASP.", "The gap in r²SCAN is usually too narrow, but the 4f levels that are left out, above all Pr's and Tb's, can really lie inside a wide gap, and make the real one narrower still."], "structure": {"cell": {"a": 6.458, "b": 6.621, "c": 11.185, "beta": 124.97}, "sites": [["Rb", "4e", 0.2357, 0.0447, 0.7485], ["K", "2a", 0, 0, 0], ["Ho", "2d", 0.5, 0, 0.5], ["F", "4e", 0.1911, 0.1859, 0.4591], ["F", "4e", 0.2656, 0.7356, 0.4471], ["F", "4e", 0.3628, 0.0358, 0.2743]], "relaxed_in": "r²SCAN", "starting_structure": "a calculated one from the Open Quantum Materials Database"}, "values": {"sites": {"Rb": {"Vzz_1e21_V_per_m2": -2.55, "asymmetry": 0.24, "isotope": "87Rb", "quadrupole_coupling_size_MHz": 8.23, "highest_NQR_line_MHz": 4.16}, "K": {"Vzz_1e21_V_per_m2": -0.57, "asymmetry": 0.64, "Vzz_axis": "at 42° to its shortest bond (to F)", "isotope": "39K", "quadrupole_coupling_size_MHz": 0.838, "highest_NQR_line_MHz": 0.447}, "Ho": {"Vzz_1e21_V_per_m2": null}, "F1": {"Vzz_1e21_V_per_m2": -0.52, "asymmetry": 0.21}, "F2": {"Vzz_1e21_V_per_m2": -0.6, "asymmetry": 0.57}, "F3": {"Vzz_1e21_V_per_m2": 0.45, "asymmetry": 0.22}}}, "ground_state": {"method": "r²SCAN", "program": "our DFT code", "energy_above_hull_meV_per_atom": 0, "magnetic_order_without_4f_moments": "none"}, "notes_on_the_results": {"notes": ["In 10²¹ V/m², Vzz comes out as +2.36 (asymmetry 0.43) at Ho. That isn't given as a value, since the 4f electrons are frozen as a round shell, which leaves out their own gradient."]}, "run_times": {"this_property": ["Our DFT code, r²SCAN single point with electric field gradients (20 atoms, 96 k-points): 13 s on 16 vCPUs (AMD EPYC)."]}}